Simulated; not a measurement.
{"formula": "Ca2CuAu4Al3", "space_group": "P-4m2", "property": "Mössbauer parameters", "of": {"nucleus": "197Au"}, "method": {"name": "r²SCAN", "program": "dft", "known_error": "Those of linear gold(I) were 11 to 38% too small, and those of square-planar gold(III) up to 1.9 mm/s off, most of all where the measured one is near zero."}, "notes": ["Spin–orbit coupling is left out, which can move the gradients at and beside Au. In our tests it moved some heavy elements' by next to nothing, and Bi's in Bi₂Se₃ by over half.", "The line was fitted to shifts from −1.47 to +2.45 mm/s, so one outside that range may be further off."], "caution": "Some of these results are doubtful; see the notes after them.", "structure": {"cell": {"a": 4.362, "c": 10.455}, "sites": [["Ca", "2g", 0, 0.5, 0.2454], ["Cu", "1a", 0, 0, 0], ["Au", "1c", 0.5, 0.5, 0.5], ["Au", "1d", 0, 0, 0.5], ["Au", "2g", 0, 0.5, 0.8667], ["Al", "1b", 0.5, 0.5, 0], ["Al", "2g", 0, 0.5, 0.6289]], "relaxed_in": "r²SCAN", "starting_structure": "a calculated one from the Alexandria database"}, "values": {"sites": {"Au1": {"isomer_shift_mm_per_s": null, "quadrupole_splitting_mm_per_s": 0.14}, "Au2": {"isomer_shift_mm_per_s": null, "quadrupole_splitting_mm_per_s": null}, "Au3": {"isomer_shift_mm_per_s": null, "quadrupole_splitting_mm_per_s": 1.06, "Vzz_1e21_V_per_m2": 9.98, "asymmetry": 0.07, "Vzz_axis": "at right angles to c"}}}, "ground_state": {"method": "r²SCAN", "program": "dft", "energy_above_hull_meV_per_atom": 61, "magnetic_order": "none"}, "notes_on_the_results": {"notes": ["The parameters are for atoms at rest. Velocities are for the γ ray of 77.3 keV. The splitting has the sign of eQVzz, for the ground level's tabulated quadrupole moment Q of +547 mb (Stone, IAEA, INDC(NDS)-0833, 2021). A site's number counts its element's sites in the structure's order.", "At Au1 the isomer shift comes out as +4.45 mm/s.", "At Au1, a coarser mesh of k-points changes the quadrupole splitting by 0.07 mm/s.", "So its gradient, in 10²¹ V/m², isn't given as a value: Vzz = +1.34 along c and η = 0.", "At Au2 the isomer shift comes out as +4.39 mm/s.", "At Au2 the calculation gives a quadrupole splitting of −0.02 mm/s, from Vzz = −0.21 along c and η = 0 (a coarser mesh of k-points changes it by 0.03 mm/s), with Vzz in 10²¹ V/m². The mesh changes the quadrupole splitting by more than its size, so it isn't given as a value.", "At Au3 the isomer shift comes out as +5.77 mm/s.", "By Löwdin's projections in the DFT code, Au1's d orbitals hold 9.62 electrons, and dxy + dx²−y² − (dxz + dyz)/2 − dz² is 0.00, with z along the axis of Vzz; Au2's d orbitals hold 9.61 electrons, and dxy + dx²−y² − (dxz + dyz)/2 − dz² is 0.00, with z along the axis of Vzz; Au3's d orbitals hold 9.63 electrons, and dxy + dx²−y² − (dxz + dyz)/2 − dz² is −0.06, with z along the axis of Vzz. These counts move charge from anions to cations, so they compare only between sites with like neighbours, and to about 0.03 electron. A positive imbalance makes Vzz more positive, but uneven p orbitals, which aren't counted, often outweigh it.", "The isomer shift is against a source in Pt, from the density at the nucleus by a straight line that is fitted to the measured shifts of 12 sites. It misses those by nearly a fifth of their range, so the shift isn't given as a value."]}, "run_times": {"this_property": ["r²SCAN single point with electric field gradients (10 atoms, 1,960 k-points): 1.7 min on 4 vCPUs (Intel Xeon).", "r²SCAN single point with electric field gradients on a coarser k-mesh as a check (10 atoms, 968 k-points): 28 s on 4 vCPUs (AMD EPYC).", "r²SCAN single point (10 atoms, 432 k-points): 30 s on 4 vCPUs (AMD EPYC).", "Together these used 11 vCPU-minutes."]}}